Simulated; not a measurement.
{"formula": "C11H16N2O6Zn", "space_group": "P1", "property": "electric field gradients and quadrupole couplings", "method": {"name": "r²SCAN+rVV10", "program": "dft", "known_error": "In our tests on 74 crystals, 83 quadrupole couplings of various elements lay typically 10% from the measured ones, and within 25% four times in five, though small ones can be far off."}, "notes": ["The gradients are for atoms at rest. Vzz is the tensor's principal value of largest size. A coupling is the size of eQVzz/h, for the isotope's tabulated quadrupole moment Q (Stone, IAEA, INDC(NDS)-0833, 2021). A site's number counts its element's sites in the structure's order.", "Our tests had no ²H, and no ¹⁴N in a molecule. Where water or a CH₃, NH₃ or NH₄ group turns, a measured coupling is an average, and can be far smaller.", "The remaining notes are on the crystal's structure and ground state.", "The gap in r²SCAN+rVV10 is typically 20 to 30% too narrow, by our tests."], "caution": "Some of these results are doubtful; see the notes after them.", "values": {"sites": {"N1": {"Vzz_1e21_V_per_m2": -6.91, "asymmetry": 0.42, "Vzz_axis": "at 59° to the line to its nearest atom, an H", "isotope": "14N", "quadrupole_coupling_size_MHz": 3.41, "highest_NQR_line_MHz": 2.92}, "N2": {"Vzz_1e21_V_per_m2": -8.08, "asymmetry": 0.19, "Vzz_axis": "at 59° to its shortest bond (to C)", "isotope": "14N", "quadrupole_coupling_size_MHz": 3.99, "highest_NQR_line_MHz": 3.19}, "H1": {"Vzz_1e21_V_per_m2": 2.57, "asymmetry": 0.05, "isotope": "2H", "quadrupole_coupling_size_MHz": 0.178, "highest_NQR_line_MHz": 0.136}, "H2": {"Vzz_1e21_V_per_m2": 2.12, "asymmetry": 0.19, "isotope": "2H", "quadrupole_coupling_size_MHz": 0.147, "highest_NQR_line_MHz": 0.117}, "H3": {"Vzz_1e21_V_per_m2": 2.65, "asymmetry": 0.1, "isotope": "2H", "quadrupole_coupling_size_MHz": 0.183, "highest_NQR_line_MHz": 0.142}, "H4": {"Vzz_1e21_V_per_m2": 2.75, "asymmetry": 0.07, "isotope": "2H", "quadrupole_coupling_size_MHz": 0.19, "highest_NQR_line_MHz": 0.146}, "H5": {"Vzz_1e21_V_per_m2": 2.71, "asymmetry": 0.02, "isotope": "2H", "quadrupole_coupling_size_MHz": 0.187, "highest_NQR_line_MHz": 0.142}, "H6": {"Vzz_1e21_V_per_m2": 2.7, "asymmetry": 0.02, "isotope": "2H", "quadrupole_coupling_size_MHz": 0.187, "highest_NQR_line_MHz": 0.141}, "H7": {"Vzz_1e21_V_per_m2": 2.53, "asymmetry": 0.06, "isotope": "2H", "quadrupole_coupling_size_MHz": 0.175, "highest_NQR_line_MHz": 0.134}, "H8": {"Vzz_1e21_V_per_m2": 3.15, "asymmetry": 0.1, "isotope": "2H", "quadrupole_coupling_size_MHz": 0.217, "highest_NQR_line_MHz": 0.169}, "H9": {"Vzz_1e21_V_per_m2": 2.53, "asymmetry": 0.12, "isotope": "2H", "quadrupole_coupling_size_MHz": 0.175, "highest_NQR_line_MHz": 0.137}, "H10": {"Vzz_1e21_V_per_m2": 2.85, "asymmetry": 0.06, "isotope": "2H", "quadrupole_coupling_size_MHz": 0.197, "highest_NQR_line_MHz": 0.15}, "H11": {"Vzz_1e21_V_per_m2": 2.79, "asymmetry": 0.08, "isotope": "2H", "quadrupole_coupling_size_MHz": 0.193, "highest_NQR_line_MHz": 0.148}, "H12": {"Vzz_1e21_V_per_m2": 2.75, "asymmetry": 0.05, "isotope": "2H", "quadrupole_coupling_size_MHz": 0.19, "highest_NQR_line_MHz": 0.145}, "H13": {"Vzz_1e21_V_per_m2": 2.75, "asymmetry": 0.05, "isotope": "2H", "quadrupole_coupling_size_MHz": 0.19, "highest_NQR_line_MHz": 0.145}, "H14": {"Vzz_1e21_V_per_m2": 3.32, "asymmetry": 0.12, "isotope": "2H", "quadrupole_coupling_size_MHz": 0.229, "highest_NQR_line_MHz": 0.179}, "H15": {"Vzz_1e21_V_per_m2": 2.86, "asymmetry": 0.13, "isotope": "2H", "quadrupole_coupling_size_MHz": 0.198, "highest_NQR_line_MHz": 0.154}, "H16": {"Vzz_1e21_V_per_m2": 2.74, "asymmetry": 0.07, "isotope": "2H", "quadrupole_coupling_size_MHz": 0.189, "highest_NQR_line_MHz": 0.145}, "Zn": {"Vzz_1e21_V_per_m2": -2.52, "asymmetry": 0.56, "isotope": "67Zn", "quadrupole_coupling_size_MHz": 7.45, "highest_NQR_line_MHz": 2.12}, "C1": {"Vzz_1e21_V_per_m2": 2.77, "asymmetry": 0.37}, "C2": {"Vzz_1e21_V_per_m2": 2.56, "asymmetry": 0.32}, "C3": {"Vzz_1e21_V_per_m2": 0.9, "asymmetry": 0.93}, "C4": {"Vzz_1e21_V_per_m2": 3.1, "asymmetry": 0.67}, "C5": {"Vzz_1e21_V_per_m2": 4.01, "asymmetry": 0.42}, "C6": {"Vzz_1e21_V_per_m2": 2.84, "asymmetry": 0.03}, "C7": {"Vzz_1e21_V_per_m2": 0.74, "asymmetry": 0.71}, "C8": {"Vzz_1e21_V_per_m2": 4.0, "asymmetry": 0.45}, "C9": {"Vzz_1e21_V_per_m2": 2.98, "asymmetry": 0.73}, "C10": {"Vzz_1e21_V_per_m2": 3.77, "asymmetry": 0.25}, "C11": {"Vzz_1e21_V_per_m2": 2.97, "asymmetry": 0.11}, "O1": {"Vzz_1e21_V_per_m2": -9.85, "asymmetry": 0.91, "isotope": "17O", "quadrupole_coupling_size_MHz": 6.1, "highest_NQR_line_MHz": 1.64}, "O2": {"Vzz_1e21_V_per_m2": -12.6, "asymmetry": 0.43, "isotope": "17O", "quadrupole_coupling_size_MHz": 7.81, "highest_NQR_line_MHz": 2.27}, "O3": {"Vzz_1e21_V_per_m2": -10.9, "asymmetry": 0.85, "isotope": "17O", "quadrupole_coupling_size_MHz": 6.77, "highest_NQR_line_MHz": 1.83}, "O4": {"Vzz_1e21_V_per_m2": -13.1, "asymmetry": 0.47, "isotope": "17O", "quadrupole_coupling_size_MHz": 8.08, "highest_NQR_line_MHz": 2.33}, "O5": {"Vzz_1e21_V_per_m2": 11.2, "asymmetry": 0.91, "isotope": "17O", "quadrupole_coupling_size_MHz": 6.93, "highest_NQR_line_MHz": 1.86}, "O6": {"Vzz_1e21_V_per_m2": -12.0, "asymmetry": 0.62, "isotope": "17O", "quadrupole_coupling_size_MHz": 7.45, "highest_NQR_line_MHz": 2.1}}}, "structure": {"cell": {"a": 6.108, "b": 6.914, "c": 8.677, "alpha": 101.89, "beta": 104.39, "gamma": 112.24}, "sites": [["N", "1a", -0.0018, 0.0041, 0], ["N", "1a", 0.3488, 0.6954, 0.3934], ["H", "1a", 0.0405, 0.2438, 0.8786], ["H", "1a", 0.113, 0.57, 0.2154], ["H", "1a", 0.1634, 0.0605, 0.8185], ["H", "1a", 0.1299, 0.6432, 0.5428], ["H", "1a", 0.1507, 0.2295, 0.3344], ["H", "1a", 0.1828, -0.0161, 0.3172], ["H", "1a", 0.3468, 0.2976, 0.1199], ["H", "1a", 0.4494, 0.6494, 0.9764], ["H", "1a", 0.4438, 0.4433, 0.8469], ["H", "1a", 0.4912, 0.8565, 0.8123], ["H", "1a", 0.598, 0.7632, 0.2665], ["H", "1a", 0.6519, 0.1971, 0.4224], ["H", "1a", 0.6343, 0.436, 0.4053], ["H", "1a", 0.8255, 0.3774, 0.1152], ["H", "1a", 0.8781, 0.047, 0.047], ["H", "1a", 0.9843, 0.9833, 0.5288], ["Zn", "1a", 0.8973, 0.6668, 0.9552], ["C", "1a", 0.0028, 0.0694, 0.8477], ["C", "1a", 0.2594, 0.1303, 0.1265], ["C", "1a", 0.2671, 0.1494, 0.307], ["C", "1a", 0.3218, 0.7217, 0.5435], ["C", "1a", 0.414, 0.0128, 0.0811], ["C", "1a", 0.5257, 0.8408, 0.6951], ["C", "1a", 0.5385, 0.2856, 0.4332], ["C", "1a", 0.5675, 0.3587, 0.6169], ["C", "1a", 0.5835, 0.7883, 0.3906], ["C", "1a", 0.7698, 0.9348, 0.6924], ["C", "1a", 0.7973, 0.908, 0.5356], ["O", "1a", 0.2934, 0.8041, 0.0074], ["O", "1a", 0.3779, 0.2915, 0.6587], ["O", "1a", 0.5334, 0.5532, 0.9646], ["O", "1a", 0.6474, 0.1225, 0.1212], ["O", "1a", 0.795, 0.4906, 0.7182], ["O", "1a", 0.9667, 0.4939, 0.1023]], "relaxed_in": "r²SCAN+rVV10", "starting_structure": "a measured one from the Crystallography Open Database"}, "ground_state": {"method": "r²SCAN+rVV10", "program": "dft", "energy_above_hull_meV_per_atom": 128, "magnetic_order": "none"}, "notes_on_the_results": {"notes": ["By Löwdin's projections, N1's p orbital along the axis of Vzz holds 1.66 electrons, and the two across it 1.23 each on average; N2's p orbital along the axis of Vzz holds 1.54 electrons, and the two across it 1.18 each on average. These counts move charge from anions to cations, so they compare only between sites with like neighbours, and to about 0.03 electron. In our tests such counts followed large changes of a gradient, but not always those of about 10%.", "Where the asymmetry is near 1, Vzz's sign and axis say little."]}, "run_times": {"this_property": ["r²SCAN+rVV10 single point with electric field gradients (36 atoms, 120 k-points): 24 s on 16 vCPUs (AMD EPYC).", "r²SCAN+rVV10 single point (36 atoms, 120 k-points): 32 s on 16 vCPUs (AMD EPYC).", "Together these used 15 vCPU-minutes."]}}